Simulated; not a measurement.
{"formula": "Hf2RhIrAs2", "space_group": "Pm", "property": "point defect", "of": {"defect": "As vacancy", "site": ["As", "1b", 0.6249, 0.5, 0.3752]}, "method": {"name": "HSE06 supercell at one k-point, with the atoms held where r²SCAN left them after a search in PBEsol, and corrected for its size", "program": "VASP 6.6.1, with our DFT code for the band gap and the permittivities, our DFT code for the step to the valence-band top, and pydefect 0.10.1 for the correction", "known_error": "This sort of defect wasn't checked systematically, but donors' levels deeper than 0.1 eV were 0.3 eV from measured ones on average, and anion vacancies' 0.5 eV. Any check of this hybrid's levels against measurement, here or in the notes, used r²SCAN's step from the supercell's highest filled level to the valence-band top. None was repeated with the hybrid's own step, which is used here. That step is calculated in our DFT code, and is taken to be the same in VASP."}, "notes": ["The remaining notes are on the crystal's structure and ground state.", "The ground state's band edges weren't searched for again with spin–orbit coupling, so its gap with that may be too wide. The ground state's two gaps alone don't show whether spin–orbit coupling has inverted the bands."], "caution": "The crystal's structure or ground state is in some doubt; see the notes after the results.", "values": {"host_band_gap_eV": 0.56, "stable_charges": [1, 0], "transition_levels": [{"charges": "+1/0", "above_valence_band_eV": 0.49, "below_conduction_band_eV": 0.07}]}, "structure": {"cell": {"a": 7.436, "b": 4.293, "c": 14.236, "beta": 100.03}, "sites": [["Hf", "1a", 0, 0, 0], ["Hf", "1a", 0.2478, 0, 0.7499], ["Hf", "1a", 0.4981, 0, 0.5008], ["Hf", "1a", 0.7495, 0, 0.2484], ["Hf", "1b", 0.0023, 0.5, 0.5011], ["Hf", "1b", 0.2491, 0.5, 0.2484], ["Hf", "1b", 0.5, 0.5, 0.0011], ["Hf", "1b", 0.7522, 0.5, 0.7512], ["Rh", "1a", 0.1869, 0, 0.5631], ["Rh", "1a", 0.6876, 0, 0.0611], ["Rh", "1a", 0.9374, 0, 0.8135], ["Rh", "1b", 0.1862, 0.5, 0.0614], ["Ir", "1a", 0.4377, 0, 0.3128], ["Ir", "1b", 0.438, 0.5, 0.8132], ["Ir", "1b", 0.6882, 0.5, 0.5628], ["Ir", "1b", 0.9372, 0.5, 0.3131], ["As", "1a", 0.125, 0, 0.3754], ["As", "1a", 0.3744, 0, 0.124], ["As", "1a", 0.6254, 0, 0.8753], ["As", "1a", 0.8756, 0, 0.6258], ["As", "1b", 0.1244, 0.5, 0.8752], ["As", "1b", 0.3746, 0.5, 0.6255], ["As", "1b", 0.6249, 0.5, 0.3752], ["As", "1b", 0.8745, 0.5, 0.1241]], "relaxed_in": "r²SCAN", "starting_structure": "a calculated one from the Open Quantum Materials Database"}, "ground_state": {"method": "r²SCAN", "program": "our DFT code", "energy_above_hull_meV_per_atom": 0, "magnetic_order": "none"}, "notes_on_the_results": {"notes": ["Charges from +3 to −3 were calculated, in a supercell of 96 atoms whose images lie 11.4 Å apart. There, at one mean-value k-point, away from Γ, VASP relaxed 19 defect structures with PBEsol, and then, with r²SCAN, the best at each charge that the defect held. A relaxation stops, often at its first step in the second functional, once it is predicted to gain under 4 meV more in the first or 8 meV in the second, and that gain is counted. One that runs out of steps may have up to 50 meV left. The size correction (after Kumagai and Oba) uses a static permittivity of 20, from our DFT code's perturbation theory with r²SCAN. That functional gives this crystal a direct gap of only 0.24 eV, so the permittivity is a rough one, from a coarse k-mesh that avoids the points of high symmetry. Of three sites it is on the one that is lowest at a charge of +1, by 0.00 and 0.07 eV in PBEsol. Its other charges were started only there, and on another site its levels may differ. Of the eight sites that As has, only three were calculated.", "VASP then ran HSE06 on four of the defect's structures and on the perfect cell, with the atoms held. Those are the states that were stable in r²SCAN or might become so, and the hybrid hasn't tested any other charge. The valence-band top is the perfect cell's highest level, moved by HSE06's own step from its k-point to the true top, and the gap of 0.6 eV is HSE06's by our DFT code. These values leave out spin–orbit coupling, which narrows the ground state's gap by 0.08 eV. The step from the perfect cell's highest filled level to the valence-band top is 0.19 eV, by two HSE06 runs in our DFT code on r²SCAN's structures: the perfect supercell at its one k-point, and the crystal's own cell on a k-mesh. Having only one k-point shifts that level, usually downwards through the exact exchange, and counting the step from it cancels that error.", "As the Fermi level rises through the gap, the defect's charge goes from +1 to 0. (+1/0) lies 0.49 eV above the valence-band top and 0.07 eV below the conduction-band bottom. No negative state was found to be stable in the gap (though the crossing (0/−1) lies only 0.16 eV inside the conduction band).", "Counting from the valence-band top, the study from r²SCAN's energies, in the same gap, has (+1/0) at 0.45 eV.", "At a charge of +1, its 4 nearest Ir (at first 2.63 Å away) move about 0.05 Å outwards, and its 6 nearest Hf (at first 3.05 Å away) move by under 0.05 Å on average. At a charge of 0, with one unpaired electron and 61% of the atoms' spin on four Hf and one Ir, its 4 nearest Ir (at first 2.63 Å away) move about 0.1 Å outwards, and its 6 nearest Hf (at first 3.05 Å away) move by under 0.05 Å on average.", "The remaining notes are on the crystal's structure and ground state.", "In r²SCAN, a gap as narrow as this crystal's is often half the real one, or less."]}, "run_times": {"this_property": ["Our DFT code, r²SCAN single point (24 atoms, 24 k-points): 35 s on 4 vCPUs (AMD EPYC).", "Our DFT code, HSE06 single point with band energies, 2 runs (24 atoms, 40 k-points): 13 min (bands at 5 k-points) and 13 min (bands at 2 k-points) on 32 vCPUs (AMD EPYC).", "Our DFT code, r²SCAN single point with band energies (24 atoms, 40 k-points, bands at 4 k-points): 55 s on 4 vCPUs (AMD EPYC).", "Our DFT code, r²SCAN DFPT permittivity and Born charges with their ground state (24 atoms, 18 k-points): 15 min on 16 vCPUs (AMD EPYC).", "Our DFT code, r²SCAN DFPT Γ-point phonons with their ground state (24 atoms, 18 k-points): 3.0 h on 16 vCPUs (AMD EPYC).", "pydefect, finite-size charge corrections, 24 runs: 2 to 4 s each on 4 vCPUs, summing to 64 s.", "Our DFT code, HSE06 single point of the perfect supercell for the step to the valence-band top (96 atoms, 1 k-point): 3.2 min on 16 vCPUs (Intel Xeon).", "Our DFT code, HSE06 single point with band edges for the step to the valence-band top (24 atoms, 48 k-points): 3.8 min on 16 vCPUs (Intel Xeon).", "Its runs, timed or not, include those on the perfect crystal, and the semilocal search for the defect's structures."]}}